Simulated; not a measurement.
{"formula": "Pr12Re5C15", "space_group": "P-62m", "property": "optical response and colour of a metal", "method": {"name": "r²SCAN", "program": "our DFT code", "known_error": "In our tests on 21 metals, its reflectance near 633 nm missed the measured one by 4 percentage points in the median, but by 19 to 28 in copper, TiN and AuAl₂, and in an earlier test by 38 in VN."}, "notes": ["The spectrum is that of independent particles, without local fields or spin–orbit coupling. The free electrons' damping isn't calculated, but taken as 0.1 eV. The transitions between bands are smeared by 0.1 eV, and their lifetimes, which would smooth peaks and dips, are left out.", "A reflectance is a flat surface's at normal incidence, and the colour is that of its mirror reflection in daylight. They and ε are means over polarisations. The film is free-standing and has that mean ε, and the sunlight is AM1.5G. The sphere is far smaller than the wavelength, and a value for a range is a mean over photon energy. The dip is the lowest clear local minimum from 390 to 750 nm, and its place is only rough.", "The 4f electrons of Pr are held in the core, so every transition from or to them is missing.", "The lowest plasmon is taken as the first energy at which ε₁ rises through zero with an ε₂ under 2, or under 5 if that zero is sharp. The strongest peak of energy loss can lie far higher. Over 8 eV ε₁ often grazes zero, so the plasmon can be many eV wide, and another zero could have counted. Its energy hasn't been tested against measurement.", "The remaining notes are on the crystal's structure and ground state.", "Pr is calculated as trivalent, with its 4f electrons held in the core, so their moment and levels are left out. Its PAW file is pslibrary's, regenerated with an added f projector that was set by agreement with VASP.", "The ground state's values with spin–orbit coupling are our DFT code's without it, plus the changes that VASP finds in r²SCAN, since our DFT code can't add it with our PAW files that hold 4f electrons in the core."], "structure": {"cell": {"a": 11.079, "c": 5.408}, "sites": [["Pr", "3f", 0.2058, 0, 0], ["Pr", "3f", 0.5786, 0, 0], ["Pr", "6k", 0.1868, 0.4577, 0.5], ["Re", "2c", "1/3", "2/3", 0], ["Re", "3g", 0.8468, 0, 0.5], ["C", "3g", 0.2036, 0, 0.5], ["C", "3g", 0.5515, 0, 0.5], ["C", "3g", 0.6733, 0, 0.5], ["C", "6j", 0.1905, 0.4771, 0]], "relaxed_in": "r²SCAN", "starting_structure": "a calculated one from the Materials Project"}, "values": {"unscreened_plasma_energy_of_free_electrons_eV": 1.17, "least_unscreened_plasma_energy_over_polarisations_eV": 0.9, "polarisation_of_plasmon_and_onset": "along c", "lowest_plasmon_eV": 13.11, "interband_onset_eV": null, "reflectance_percent": {"450 nm": 42, "550 nm": 42, "633 nm": 43, "650 nm": 44}, "permittivity_at_633_nm": {"ε1": 8.1, "ε2": 15}, "dip_in_reflectance": {"wavelength_nm": 600, "reflectance_percent": 41}, "interband_ε2": {"0.5 eV": 13, "0.75 eV": 12, "1 eV": 9.8, "1.25 eV": 13, "1.5 eV": 16, "2 eV": 14, "3 eV": 16, "5 eV": 8.6}, "colour_CIELAB": {"L*": 71, "a*": 0, "b*": 0, "C*": 0}, "sunlight_absorbed_by_an_opaque_piece_percent": 57, "daylight_through_a_10_nm_film_percent": 31, "width_of_hyperbolic_range_eV": 0.0, "absorption_of_a_small_sphere_in_water_um2_per_um3": {"400 to 700 nm": 12, "700 to 1350 nm": 3.6}, "mean_interband_ε2_from_800_to_2500_nm": 12}, "ground_state": {"method": "r²SCAN", "program": "our DFT code", "energy_above_hull_meV_per_atom": 0, "magnetic_order_without_4f_moments": "none"}, "notes_on_the_results": {"notes": ["The free electrons' plasma energy is 1.17 eV (0.9 across c and 1.6 along c). The plasmon is given for light polarised along c, where the crystal conducts best. That polarisation's ε₁ first rises through zero at 0.57 eV, but with an ε₂ of 8.3 that is too damped to count as a plasmon. The lowest zero that is sharp, or has little loss, is the plasmon at 13.11 eV.", "Up to 8 eV, the mean ε₂ of the transitions between bands has a local peak of 17 at 1.8 eV. For light polarised along c, the ε₂ of the transitions between bands is already over 1 at 0.3 eV, the lowest energy that is looked at, so no onset is given. A clear window, in which it stays under 1 just above the plasmon, is looked for only where the plasmon lies under 5 eV.", "At 633 nm, depending on the polarisation, it reflects 45% across c and 39% along c, a contrast of 6 points.", "The absorption of a small sphere of it in water has no strong, clear peak between 0.5 and 5 eV, but rises to 49 μm² per μm³ by 5 eV. The sphere's plasmon needs ε₁ near −3.5 and a small ε₂.", "From 7.43 eV to 8 eV, the highest that is looked at, ε₁ is negative for one polarisation and positive for another, and that is the widest of several such stretches. But to count as hyperbolic it has to be larger in size than ε₂ in both, and no such range is 0.05 eV wide. Within that stretch it comes nearest at 7.96 eV, where ε is −1.1 + 4.8i across c and 1.5 + 3.1i along c."]}, "run_times": {"this_property": ["Our DFT code, r²SCAN single point with independent-particle optics (32 atoms, 128 k-points, 388 bands, k·p interpolation between the k-points): 2.2 min on 16 vCPUs (AMD EPYC)."]}}